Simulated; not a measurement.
{"formula": "ThNI", "space_group": "P4/nmm", "property": "Seebeck coefficient against doping and temperature", "of": {"carriers": "holes"}, "method": {"name": "Boltzmann equation at a constant relaxation time, on r²SCAN's bands with spin–orbit coupling and without rVV10", "program": "The DFT code and BoltzTraP2 26.3.1", "known_error": "In our only tests with gaps over 1 eV in r²SCAN, on three oxides and TiCoSb, whose gaps reach 2.2 eV, it fell short of all 14 measured coefficients, typically by a third. Our checks add no k-points between the lines that a note describes, so a value can occasionally be off by several times what they show, above all where many bands cross near an edge, as in a supercell."}, "notes": ["Each mass is that of one parabolic band with as many holes and the same conductivity or Seebeck coefficient.", "The values without an axis are for grains of all orientations side by side.", "While one sign of carrier conducts, the coefficient depends on how the relaxation time changes with energy, and not on its length. The second set of values has scattering in proportion to the density of states, which in doped crystals missed measurements by more, nearly always falling short, and sometimes had the wrong sign.", "Doping only moves the Fermi level in the static crystal's bands, which is crude at 10²¹ per cm³. Phonon drag and polarons are left out, and whether the crystal can be so doped or so heated isn't calculated.", "The remaining notes are on the crystal's structure and ground state.", "The gap in r²SCAN+rVV10 is typically 20 to 30% too narrow, by our tests.", "With spin–orbit coupling a gap in r²SCAN+rVV10 is usually too narrow, so it needn't be nearer the real one than the gap without."], "caution": "Some of these results are doubtful; see the notes after them.", "values": {"net_doping_per_cm3": [1e+18, 1e+19, 1e+20, 1e+21], "seebeck_coefficient_microvolt_per_K": {"300 K": [431, 240, 97, 104], "600 K": [596, 402, 237, 157], "900 K": [727, 530, 344, 199]}, "seebeck_coefficient_with_scattering_by_density_of_states_microvolt_per_K": {"300 K": [367, 176, 27, -42], "600 K": [478, 282, 103, 0], "900 K": [572, 374, 185, 51]}, "seebeck_coefficient_by_axis_microvolt_per_K": {"a": {"300 K": [428, 237, 94, 117], "600 K": [600, 407, 246, 170], "900 K": [739, 542, 356, 210]}, "c": {"300 K": [444, 254, 109, 36], "600 K": [576, 380, 202, 77], "900 K": [664, 467, 276, 117]}}, "conductivity_over_relaxation_time_1e18_per_ohm_m_s": {"300 K": [0.04, 0.39, 2.9, 15], "600 K": [0.025, 0.24, 2.1, 14], "900 K": [0.016, 0.16, 1.6, 12]}, "conductivity_over_relaxation_time_by_axis_1e18_per_ohm_m_s": {"a": {"300 K": [0.049, 0.47, 3.4, 19], "600 K": [0.03, 0.29, 2.5, 18], "900 K": [0.021, 0.21, 2.0, 16]}, "c": {"300 K": [0.022, 0.22, 1.9, 7.6], "600 K": [0.014, 0.14, 1.2, 5.7], "900 K": [0.0078, 0.077, 0.71, 4.3]}}, "fermi_level_below_the_valence_band_top_eV": {"300 K": [-0.07, 0.0, 0.1, 0.24], "600 K": [-0.21, -0.09, 0.04, 0.2], "900 K": [-0.41, -0.23, -0.05, 0.15]}, "conductivity_mass_in_electron_masses": {"300 K": [0.7, 0.73, 0.98, 1.9], "600 K": [1.1, 1.2, 1.3, 2.1], "900 K": [1.7, 1.7, 1.8, 2.3]}, "seebeck_mass_in_electron_masses": {"300 K": [0.61, 0.62, 0.75, 3.8], "600 K": [1.1, 1.1, 1.4, 3.3], "900 K": [2.0, 2.1, 2.2, 3.2]}, "highest_power_factor_over_relaxation_time_1e10_W_per_m_K2_s": {"300 K": 16, "600 K": 34, "900 K": 49}, "doping_at_that_power_factor_per_cm3": {"300 K": 1e+21, "600 K": 1e+21, "900 K": 1e+21}, "seebeck_coefficient_at_that_power_factor_microvolt_per_K": {"300 K": 104, "600 K": 157, "900 K": 199}, "gap_of_these_bands_eV": 2.83}, "structure": {"origin_choice": 2, "cell": {"a": 4.108, "c": 9.268}, "sites": [["Th", "2c", 0.25, 0.25, 0.1227], ["N", "2a", 0.75, 0.25, 0], ["I", "2c", 0.25, 0.25, 0.6643]], "relaxed_in": "r²SCAN+rVV10", "starting_structure": "a calculated one from the Materials Project"}, "ground_state": {"method": "r²SCAN+rVV10", "program": "dft", "energy_above_hull_meV_per_atom": 0, "magnetic_order": "none"}, "notes_on_the_results": {"notes": ["The bands have a gap of 2.83 eV, against a gap of 3.06 eV without spin–orbit coupling. r²SCAN puts empty f bands too low and filled ones too high, so these results would be unreliable if the narrow f bands of Th lay near a band edge, which this calculation doesn't tell.", "Within 0.3 eV of their top, the valence bands have maxima at Γ (one valley), at a point near k = (0.3, 0.3, 0) (4 valleys, 0.23 eV lower) and at Γ (one valley, 0.23 eV lower). Here k is in the reciprocal axes of the conventional cell. Valleys with a barrier of under 15 meV between them count as one. Where two bands cross, the interpolation can make the crossing look like a valley.", "The sums count the calculated bands' states within 1.2 eV of the band edges, with BoltzTraP2's limit on the Fermi function's argument (fd._FD_XMAX) set to 60. For the second set, our script finds the mean squared velocity at each energy in bins of 0.005 meV, on up to eight randomly shifted k-meshes.", "BoltzTraP2 interpolated the bands from 522 k-points that symmetry leaves distinct, and misses further points near the edges by about 1 meV. The crystal's lattice planes lie up to 9.3 Å apart, so each k-point near a band edge was put on a line of 16 across the zone, at right angles to those planes. As a check, the sums were repeated with lines of half as many, and with a Fourier series that is smoother from one line to the next, each time with other random shifts. That changes the given tables of Seebeck coefficients and conductivities by 1% or less, with a coefficient's size taken as at least 86 μV/K and at most 500.", "The highest power factor is sought among the dopings of 10¹⁷ to 10²¹ per cm³ that give the coefficient the carriers' own sign, and leave the Fermi level within 0.5 eV of the gap. At 300, 600 and 900 K it is still rising at one of those limits."]}, "run_times": {"this_property": ["r²SCAN single point, 2 runs (6 atoms): 8 s (64 k-points) and 11 s (256 k-points) on 4 vCPUs (AMD EPYC).", "r²SCAN single point with band energies, 2 runs (6 atoms, 64 k-points): 8 s (bands at 10 k-points) and 11 s (bands at 55 k-points) on 4 vCPUs (AMD EPYC).", "r²SCAN+SOC single point with band energies, 2 runs (6 atoms, 64 k-points): 10 s (bands at 40 k-points) and 12 s (bands at 94 k-points) on 16 vCPUs (AMD EPYC).", "r²SCAN+SOC single point with band energies (6 atoms, 64 k-points, bands at 23 k-points): 18 s on 4 vCPUs (AMD EPYC).", "r²SCAN+SOC single point with band energies, 2 runs (6 atoms, 64 k-points): 99 s (bands at 200 k-points) and 2.9 min (bands at 199 k-points) on 4 vCPUs (Intel Xeon).", "BoltzTraP2, band interpolation and Boltzmann transport, 3 runs (6 atoms, 9 bands): from 14 s to 17 s (both of those: 522 irreducible k-points) on 4 vCPUs (AMD EPYC), summing to 45 s.", "BoltzTraP2, band interpolation and search for valleys (6 atoms, 9 bands, 129 irreducible k-points): 3 s on 4 vCPUs (AMD EPYC).", "Together these used 31 vCPU-minutes."]}}